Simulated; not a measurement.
{"property": "core-level binding energies and their shifts (XPS)", "surface": "hydroxylated wurtzite ZnO(0001), with 5.6 bridging OH per nm²", "species": "Hhfac (hexafluoroacetylacetone (enol)), adsorbed whole. 1 of its C is bonded to 1 O of the surface; 1 of its O is bonded to 1 Zn of the surface; 1 of its O is bonded to 2 Zn of the surface. It donates 1 hydrogen bond. Within the slab 6 Zn–O and 1 O–H bonds opened and 1 O–H bond formed.", "structure_from": "r²SCAN+rVV10 in our DFT code relaxed it, after a search with a learned potential. It's the lowest structure found in which the adsorbate stays whole, and its reactions, which may lead lower, weren't searched for. In that functional it lies at -2.50 eV from the clean slab and the free adsorbate.", "series": ["Core levels after adsorption of Hhfac on hydroxylated (0001) faces of semiconductors, changing the compound", "Core levels after adsorption of Hhfac on hydroxylated crystalline oxides, changing the oxide"], "slab": "The slab was cut from the bulk crystal, with 4 bilayers, of which the lowest 2 are held. It has one OH for every two top Zn, at places that were sought with the learned potential PET-MAD and ranked in r²SCAN+rVV10. Its back has H on half of the O, which fills its bands. Here its cell has 14 H, 56 O, 48 Zn, 5 C and 6 F in all, on 1.08 nm², which makes 0.92 of the added species per nm². The slab is undoped, so the field of the crystal's spontaneous polarisation isn't screened by carriers.", "definition": "A binding energy is the energy that takes one electron out of that atom's core shell, with the other electrons relaxed and the nuclei held, as in the main line of an X-ray photoelectron spectrum (XPS). It counts from the clean face's vacuum level, with the substrate's own lines held where they are on the clean face, as spectra are aligned in practice. A measured spectrum counts from the sample's Fermi level, and so lies several eV lower, so it's the distances between the lines here, the substrate's included, that compare with one. A shift is this line less the other, so that a positive one is a higher binding energy. Its initial-state part is the change in the depth of the shell's Kohn–Sham level without a hole, and its final-state part is the rest, which is negative where the hole is better screened. Satellites, multiplets and vibrations are left out.", "method": "Plane-wave PAW DFT in VASP 6.6.1, in r²SCAN, HSE06 and PBEsol, all on that one structure, with a cutoff of 450 eV, real-space projectors, Gaussian smearing of 0.05 eV, the Γ point, and the Coulomb kernel cut off across the vacuum. The PAW files are H, O, Zn, C and F. Each energy is the difference of two self-consistent total energies, with and without the hole (ΔSCF). The hole is spherical and has no spin, and the rest of the core is frozen. The runs have no spin. The electron leaves the slab. Our own classical correction turns the thin slab, with a hole in every cell, into a thick solid with one hole. It treats the hole as a charge in a layered dielectric (after Komsa and Pasquarello, Phys. Rev. Lett. 110, 095505, 2013), whose permittivity is the slab's own answer to a field in r²SCAN. With a hole the bands' fillings are held, with few or no empty bands, so VASP's warnings of too few bands and of their order are expected. The energy is minimised until a step gains under 3 meV, or for at most 16 steps (twice, if those still gain over 30), in PBEsol from the ground state's orbitals, and then in each other functional from the last one's. That aims at the state which grows out of the ground state, though where the hole pulls an empty level down, electrons can drift into it. Charges are Bader's, from critic2, and count the hole's own. They're only a rough guide to a shift, since a hole makes its atom's basin swell, and the border between two atoms of one element moves easily. So a species' gain of Bader electrons overstates what the hole draws from the slab, most of all where its atom is bonded to the surface. A bond here is a distance within about 0.4 Å of the sum of two covalent radii.", "scale": "The calculation gives only differences, so each functional is made to match one measured line of each element, which no shift depends on: O 1s at 539.9 eV in H2O gas (as given by Ozaki et al., 2016); C 1s at 290.84 eV in CH4 gas (as given by Wang and Chong, 2025); F 1s at 694.31 eV in HF gas (as given by Beach, 1985); Zn 2p3/2 at 1021.8 eV from the Fermi level in zinc (as given by the X-Ray Data Booklet), with HSE06 made to match r²SCAN on ZnMe2 gas instead. ", "known_errors": "Our lab check was on OH, water and small molecules on oxides, half of them on TiO₂. r²SCAN missed 14 measured shifts between two lines of one element in one sample by 0.30 eV on average, or 11% of their mean size (HSE06 by 0.31 eV and PBEsol by 0.29 eV), and by 1.1 at most, and had the right sign in 14 of the 14 of 0.2 eV or more. It missed 4 distances between lines of unlike elements by 0.34 eV on average, or 0.16% (HSE06 by 0.26 eV and PBEsol by 0.53 eV), and by 0.5 at most. That met our own marks. It had no case like this one, with such a species on this sort of substrate, so these values' errors may be larger. The scale of Zn is set in a metallic crystal, and carries over to other materials less well. On such scales r²SCAN's binding energies of gases were off from measurements by -0.1 to +0.1 eV for Sn, -1.2 to -0.3 eV for Ti, -1.1 to -0.3 eV for Cr, +0.3 to +0.4 eV for Fe and +0.2 to +0.9 eV for Co (at most 0.3%), and no other element was tested. A distance between such a line and another element's has that error too, and shifts between like compounds should be surer. On the molecules by which we chose the PAW files, r²SCAN's shifts differed on average from those of all-electron PySCF, whose whole core relaxes, by 0.03 eV for O (2%; 8 molecules; 0.05 eV in the final-state part alone), 0.05 eV for C (1%; 10 molecules; 0.03 eV in the final-state part alone), 0.03 eV for F (3%; 8 molecules; 0.01 eV in the final-state part alone) and 0.14 eV for Zn (6%; 3 molecules; 0.29 eV in the final-state part alone). In tests on a few insulators and semiconductors, a line moved by 0.03 eV on average and 0.16 at most with the holes twice as far apart, at the same coverage (21 holes, in PBEsol); by 0.03 eV on average and 0.10 at most with a thicker slab (9 holes, in PBEsol); by 0.01 eV on average and 0.08 at most with a finer k-mesh (15 holes, in PBEsol); by 0.03 eV on average and 0.13 at most with a cutoff of 600 eV and exact projectors (9 holes, in r²SCAN). Between our thin slabs of one compound, the distance of the substrate's own lines from each other varies by up to about 0.4 eV (0.7 in SrTiO₃). No shift of a surface species from a free molecule was checked against measurements, and such a one also has the error of the face's vacuum level. The lines are for this coverage, and include the field of the species in the other cells. In three PBEsol tests outside metals, a quarter of the coverage moved a line by 0.14 to 0.37 eV, or 14 to 27% of the species' change to the vacuum level. A line also depends on its structure: bonds 0.02 Å shorter moved one molecule's Hf 4f by 0.22 eV.", "not_calculated": "The lines of 3 further sorts of atom in or beside the species.", "substrate": {"about": "Its own lines are of a hole on one atom near the clean slab's middle, which is only 5 Å under its outermost atoms, moved by their initial-state shifts to the mean of that element's atoms there.", "doubt": "This polar slab has a field of its own, which tilted the inner levels by about 0.14 eV a bilayer in a PBEsol test of one ending. That lowers the top's lines against the substrate's own by roughly 0.2 eV, which isn't taken out, and can be most of a shift.", "binding_energy_eV": {"Zn 2p3/2": {"r²SCAN": 1024.07, "HSE06": 1024.06, "PBEsol": 1024.09}, "O 1s": {"r²SCAN": 533.28, "HSE06": 533.11, "PBEsol": 533.52}}, "standard_deviation_of_those_atoms'_levels_in_r²SCAN_eV": {"Zn": 0.13, "O": 0.07}, "electronic_permittivity_in_the_slab's_middle_in_r²SCAN": 4.5, "change_of_the_vacuum_level_from_the_clean_face's_in_r²SCAN_eV": 1.78}, "lines": [{"line": "O 1s", "atom": "O1", "which_is": "O in Hhfac, bonded to C, and to 2 Zn of the surface", "atoms_like_it_with_itself": 1, "bond_lengths_ang": {"C": [1.32], "surface Zn": [2.23, 2.24]}, "height_over_the_clean_face's_outermost_heavy_atom_ang": 0.1, "binding_energy_eV": {"r²SCAN": 534.52, "HSE06": 534.39, "PBEsol": 534.62}, "shifts": [{"from": "the substrate's own line", "eV": {"r²SCAN": 1.25, "HSE06": 1.28, "PBEsol": 1.09}, "initial-state_part_in_r²SCAN_eV": 0.49, "final-state_part_in_r²SCAN_eV": 0.76}, {"from": "free Hhfac's O bonded to C", "eV": {"r²SCAN": -4.38, "HSE06": -4.52, "PBEsol": -4.33}, "initial-state_part_in_r²SCAN_eV": -2.87, "final-state_part_in_r²SCAN_eV": -1.51}], "in_r²SCAN": {"bader_charge_without_and_with_the_hole_e": [-1.25, -0.76], "species'_gain_of_bader_electrons_with_the_hole": 0.24, "correction_for_the_hole's_images_already_included_eV": 3.16}}, {"line": "C 1s", "atom": "C2", "which_is": "C in Hhfac, bonded to O and 2 C, and to O of the surface", "atoms_like_it_with_itself": 1, "bond_lengths_ang": {"O": [1.47], "C": [1.51, 1.55], "surface O": [1.35]}, "height_over_the_clean_face's_outermost_heavy_atom_ang": 1.3, "binding_energy_eV": {"r²SCAN": 291.5, "HSE06": 291.67, "PBEsol": 291.45}, "shifts": [{"from": "free Hhfac's C bonded to O and 2 C (the one at 294.33 eV in r²SCAN, 1.31, 1.36 and 1.52 Å from its heavy neighbours)", "eV": {"r²SCAN": -2.82, "HSE06": -2.82, "PBEsol": -2.81}, "initial-state_part_in_r²SCAN_eV": -1.77, "final-state_part_in_r²SCAN_eV": -1.05}], "in_r²SCAN": {"bader_charge_without_and_with_the_hole_e": [1.18, 0.02], "species'_gain_of_bader_electrons_with_the_hole": 0.75, "correction_for_the_hole's_images_already_included_eV": 3.25}}, {"line": "F 1s", "atom": "F3", "which_is": "F in Hhfac, bonded to C", "atoms_like_it_with_itself": 6, "bond_lengths_ang": {"C": [1.35]}, "height_over_the_clean_face's_outermost_heavy_atom_ang": 1.7, "binding_energy_eV": {"r²SCAN": 691.19, "HSE06": 691.22, "PBEsol": 691.14}, "shifts": [{"from": "free Hhfac's F bonded to C (the mean of 6 such atoms, at 694.49 eV in r²SCAN, which lie from 694.41 to 694.63)", "eV": {"r²SCAN": -3.3, "HSE06": -3.32, "PBEsol": -3.31}, "initial-state_part_in_r²SCAN_eV": -2.17, "final-state_part_in_r²SCAN_eV": -1.13}], "in_r²SCAN": {"bader_charge_without_and_with_the_hole_e": [-0.68, 0.06], "species'_gain_of_bader_electrons_with_the_hole": 0.12, "range_of_the_like_atoms'_initial-state_shifts_from_this_one_eV": [-0.03, 0.19], "correction_for_the_hole's_images_already_included_eV": 3.37}}, {"line": "O 1s", "atom": "O4", "which_is": "O in Hhfac, bonded to H and C, and to Zn of the surface", "atoms_like_it_with_itself": 1, "bond_lengths_ang": {"H": [0.99], "C": [1.47], "surface Zn": [2.18]}, "hydrogen_bonds": ["donated to O, 1.96 Å from the H"], "height_over_the_clean_face's_outermost_heavy_atom_ang": 0.4, "binding_energy_eV": {"r²SCAN": 535.98, "HSE06": 535.97, "PBEsol": 536.0}, "shifts": [{"from": "the substrate's own line", "eV": {"r²SCAN": 2.71, "HSE06": 2.85, "PBEsol": 2.47}, "initial-state_part_in_r²SCAN_eV": 1.55, "final-state_part_in_r²SCAN_eV": 1.16}, {"from": "free Hhfac's O bonded to H and C", "eV": {"r²SCAN": -4.45, "HSE06": -4.45, "PBEsol": -4.4}, "initial-state_part_in_r²SCAN_eV": -2.82, "final-state_part_in_r²SCAN_eV": -1.63}], "in_r²SCAN": {"bader_charge_without_and_with_the_hole_e": [-1.2, -0.78], "species'_gain_of_bader_electrons_with_the_hole": 0.27, "correction_for_the_hole's_images_already_included_eV": 3.15}}, {"line": "C 1s", "atom": "C5", "which_is": "C in Hhfac, bonded to O and 2 C", "atoms_like_it_with_itself": 1, "bond_lengths_ang": {"O": [1.32], "C": [1.35, 1.52]}, "height_over_the_clean_face's_outermost_heavy_atom_ang": 1.4, "binding_energy_eV": {"r²SCAN": 289.75, "HSE06": 289.89, "PBEsol": 289.71}, "shifts": [{"from": "free Hhfac's C bonded to O and 2 C (the one at 294.47 eV in r²SCAN, 1.23, 1.43 and 1.54 Å from its heavy neighbours)", "eV": {"r²SCAN": -4.71, "HSE06": -4.84, "PBEsol": -4.65}, "initial-state_part_in_r²SCAN_eV": -3.24, "final-state_part_in_r²SCAN_eV": -1.47}], "in_r²SCAN": {"bader_charge_without_and_with_the_hole_e": [0.55, -0.47], "species'_gain_of_bader_electrons_with_the_hole": 0.25, "correction_for_the_hole's_images_already_included_eV": 3.29}}, {"line": "C 1s", "atom": "C6", "which_is": "C in Hhfac, bonded to 3 F and C", "atoms_like_it_with_itself": 2, "bond_lengths_ang": {"F": [1.34, 1.35, 1.35], "C": [1.55]}, "height_over_the_clean_face's_outermost_heavy_atom_ang": 2.3, "binding_energy_eV": {"r²SCAN": 295.17, "HSE06": 295.43, "PBEsol": 294.99}, "shifts": [{"from": "free Hhfac's C bonded to 3 F and C (the one at 299.11 eV in r²SCAN, 1.34, 1.34, 1.34 and 1.52 Å from its heavy neighbours)", "eV": {"r²SCAN": -3.94, "HSE06": -3.93, "PBEsol": -3.9}, "initial-state_part_in_r²SCAN_eV": -2.69, "final-state_part_in_r²SCAN_eV": -1.25}], "in_r²SCAN": {"bader_charge_without_and_with_the_hole_e": [1.81, 0.91], "species'_gain_of_bader_electrons_with_the_hole": 0.21, "range_of_the_like_atoms'_initial-state_shifts_from_this_one_eV": [0.0, 0.34], "correction_for_the_hole's_images_already_included_eV": 3.41}}, {"line": "C 1s", "atom": "C7", "which_is": "C in Hhfac, bonded to H and 2 C", "atoms_like_it_with_itself": 1, "bond_lengths_ang": {"H": [1.08], "C": [1.35, 1.51]}, "height_over_the_clean_face's_outermost_heavy_atom_ang": 2.0, "binding_energy_eV": {"r²SCAN": 287.36, "HSE06": 287.41, "PBEsol": 287.43}, "shifts": [{"from": "free Hhfac's C bonded to H and 2 C", "eV": {"r²SCAN": -4.43, "HSE06": -4.42, "PBEsol": -4.38}, "initial-state_part_in_r²SCAN_eV": -2.85, "final-state_part_in_r²SCAN_eV": -1.58}], "in_r²SCAN": {"bader_charge_without_and_with_the_hole_e": [0.09, -1.2], "species'_gain_of_bader_electrons_with_the_hole": 0.24, "correction_for_the_hole's_images_already_included_eV": 3.3}}, {"line": "Zn 2p3/2", "atom": "Zn8", "which_is": "surface Zn bonded to 4 O, and to O of the species", "atoms_like_it_with_itself": 2, "bond_lengths_ang": {"O": [2.02, 2.02, 2.02, 2.15], "species O": [2.23]}, "height_over_the_clean_face's_outermost_heavy_atom_ang": -1.2, "binding_energy_eV": {"r²SCAN": 1024.27, "HSE06": 1024.29, "PBEsol": 1024.21}, "shifts": [{"from": "the substrate's own line", "eV": {"r²SCAN": 0.2, "HSE06": 0.23, "PBEsol": 0.12}, "initial-state_part_in_r²SCAN_eV": -0.1, "final-state_part_in_r²SCAN_eV": 0.3}], "in_r²SCAN": {"bader_charge_without_and_with_the_hole_e": [1.34, 1.92], "correction_for_the_hole's_images_already_included_eV": 2.95}}, {"line": "O 1s", "atom": "O9", "which_is": "surface O bonded to Zn, and to C of the species", "atoms_like_it_with_itself": 1, "bond_lengths_ang": {"Zn": [1.96], "species C": [1.35]}, "hydrogen_bonds": ["accepted from O, 1.69 Å from the H"], "height_over_the_clean_face's_outermost_heavy_atom_ang": 0.6, "binding_energy_eV": {"r²SCAN": 534.2, "HSE06": 534.11, "PBEsol": 534.32}, "shifts": [{"from": "the substrate's own line", "eV": {"r²SCAN": 0.92, "HSE06": 1.0, "PBEsol": 0.79}, "initial-state_part_in_r²SCAN_eV": -0.14, "final-state_part_in_r²SCAN_eV": 1.06}], "in_r²SCAN": {"bader_charge_without_and_with_the_hole_e": [-1.25, -0.73], "correction_for_the_hole's_images_already_included_eV": 3.16}}, {"line": "O 1s", "atom": "O10", "which_is": "surface O bonded to 2 H and Zn", "atoms_like_it_with_itself": 1, "bond_lengths_ang": {"H": [1.0, 1.0], "Zn": [2.04]}, "hydrogen_bonds": ["donated to O, 1.69 Å from the H", "donated to O, 1.69 Å from the H"], "height_over_the_clean_face's_outermost_heavy_atom_ang": 0.6, "binding_energy_eV": {"r²SCAN": 535.78, "HSE06": 535.74, "PBEsol": 535.72}, "shifts": [{"from": "the substrate's own line", "eV": {"r²SCAN": 2.5, "HSE06": 2.63, "PBEsol": 2.19}, "initial-state_part_in_r²SCAN_eV": 0.76, "final-state_part_in_r²SCAN_eV": 1.74}], "in_r²SCAN": {"bader_charge_without_and_with_the_hole_e": [-1.35, -0.87], "correction_for_the_hole's_images_already_included_eV": 3.1}}, {"line": "Zn 2p3/2", "atom": "Zn11", "which_is": "surface Zn bonded to 3 O, and to O of the species", "atoms_like_it_with_itself": 1, "bond_lengths_ang": {"O": [1.95, 1.96, 2.0], "species O": [2.18]}, "height_over_the_clean_face's_outermost_heavy_atom_ang": -1.3, "binding_energy_eV": {"r²SCAN": 1024.08, "HSE06": 1024.09, "PBEsol": 1024.04}, "shifts": [{"from": "the substrate's own line", "eV": {"r²SCAN": 0.01, "HSE06": 0.03, "PBEsol": -0.05}, "initial-state_part_in_r²SCAN_eV": -0.32, "final-state_part_in_r²SCAN_eV": 0.33}], "in_r²SCAN": {"bader_charge_without_and_with_the_hole_e": [1.34, 1.93], "correction_for_the_hole's_images_already_included_eV": 2.95}}], "agreement_of_the_functionals": {"shifts_whose_sign_they_agree_on": 12, "shifts_whose_sign_they_disagree_on": 0, "other_shifts_within_0.1_eV_of_zero_in_one_or_more": 1, "their_mean_span": "0.15 eV, or 5% of the shifts' mean size"}, "clean_face's_top_atoms'_binding_energies_in_r²SCAN_eV": ["O bonded to H and 3 Zn, 0.0 Å deep: 534.63", "Zn bonded to 5 O, 1.1 Å deep: 1024.53", "Zn bonded to 4 O, 1.4 Å deep: 1024.38", "O bonded to 4 Zn, 1.7 Å deep: 533.29", "O bonded to 4 Zn, 2.1 Å deep: 533.06"], "structure": {"about": "In Å, with z along the outward normal. The atoms with lines are numbered, and the rest of the species and the slab's nearest atoms follow.", "cell_ang": [[11.174, 0.0, 0.0], [-5.587, 9.677, 0.0], [0.0, 0.0, 25.0]], "atoms": ["O1 0.00 0.00 0.00", "C2 -0.62 2.68 1.18", "F3 -0.54 5.04 1.52", "O4 0.51 2.86 0.26", "C5 -0.22 0.20 1.28", "C6 -0.46 3.86 2.17", "C7 -0.50 1.36 1.91", "Zn8 -1.78 -0.12 -1.33", "O9 -1.77 2.84 0.50", "O10 -4.05 1.45 0.46", "Zn11 0.87 1.57 -1.46", "F 0.75 3.83 2.78", "F -1.40 3.85 3.12", "C -0.13 -1.07 2.11", "F -0.69 -0.98 3.32", "F -0.72 -2.12 1.47", "F 1.16 -1.44 2.31", "H -0.70 1.35 2.97", "H 1.36 2.55 0.65", "H -3.22 1.98 0.64", "H -3.75 0.50 0.51", "O 1.89 0.05 -2.14", "O -0.99 1.58 -2.09", "Zn -1.74 3.27 -1.41", "O 3.04 1.71 0.08", "O 1.83 3.19 -2.14", "O -0.84 -1.80 -1.93", "O -3.58 0.12 -2.22", "Zn -4.55 1.65 -1.51", "O -3.18 -1.02 0.04", "H 2.77 -1.68 0.82", "Zn 1.05 -1.51 -1.27", "H 3.52 1.67 0.92", "H -2.92 -1.61 0.75", "Zn 1.08 4.85 -1.39", "H 2.68 5.05 0.82", "O 2.75 5.00 -0.14", "O 2.83 -1.64 -0.14", "Zn -4.45 -1.48 -1.49", "Zn 3.62 3.15 -1.26", "Zn -0.88 1.61 -4.02", "Zn -0.84 -1.63 -3.91", "Zn 3.65 0.12 -1.22"]}, "run_times": ["the ground state of a slab in VASP, in PBEsol and then r²SCAN and then HSE06, with its answer to a field (129 atoms): 2,401 s on 16 vCPUs (Intel Xeon).", "a core hole of a slab in VASP, in PBEsol and then r²SCAN and then HSE06, 11 runs (129 atoms): 1,185 to 2,028 s each on 16 vCPUs (AMD EPYC, Intel Xeon)."]}